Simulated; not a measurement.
{"formula": "ZrFe2CP", "space_group": "Cmcm", "property": "orbital make-up of the electronic states", "method": {"name": "r²SCAN, with Löwdin's projections of the states", "program": "our DFT code", "known_error": "In our tests on 61 crystals, our DFT code and VASP agreed within 0.05 eV on a centre and 1 point on a share nine times in ten, but another choice of orbitals often changes a share by 10 to 60% of itself, and typically moves a centre by 0.1 eV, or by 0.3 for an early metal's d and 0.7 for a metal's p."}, "notes": ["Our DFT code projects the states on free atoms' orbitals, made orthogonal by Löwdin's method, and our own script averages over energy, so counts and shares are approximate.", "A shell's centre is the mean energy of the middle 80% of its filled states, over all its element's atoms, and its marks are the means around their 10% and 90% points. Its count includes its share of the bonds, so a formally empty shell has one too.", "Energies are from the Fermi level, and states are counted down to −12 eV, or −17 for Zr 4d, C 2p and P 3p. A shell may have gaps between its marks, so its centre is a mean and needn't be a level. Weight in a distant band can pull a mark far out, and the centre too.", "Densities of states are of both spins, and are converged to about 5%, except beside narrow peaks and in dips. Those at the Fermi level are averaged over about 0.1 eV, so beside a steep edge they take in its tail.", "The rest of the states lies in shells that aren't named, such as most elements' outer s, or in no orbital, as between the atoms. Most metals' empty p shells aren't projected on, so their neighbours' counts and shares take in part of that weight.", "The remaining notes are on the crystal's structure and ground state.", "r²SCAN puts the magnetic metals Cr, Fe and Co too low in energy beside many of their compounds, so one that has been made can seem unstable, most of all where that element is among its competing phases.", "r²SCAN can give a metal moments that are too large, or that the real one lacks, and can choose the wrong order."], "structure": {"cell": {"a": 3.389, "b": 10.732, "c": 6.657}, "sites": [["Zr", "4c", 0, 0.4671, 0.25], ["Fe", "8f", 0, 0.1676, 0.0522], ["C", "4a", 0, 0, 0], ["P", "4c", 0, 0.7375, 0.25]], "relaxed_in": "r²SCAN", "starting_structure": "a calculated one, made by putting other elements into a structure from the Materials Project or the Crystallography Open Database and relaxing it with the learned potential PET-OMat"}, "values": {"filled_shells": {"Zr 4d": {"electrons_per_atom": 3.0, "centre_eV": null, "lower_mark_eV": null, "upper_mark_eV": -0.7}, "Fe 3d": {"electrons_per_atom": 6.8, "centre_eV": -2.92, "lower_mark_eV": -5.6, "upper_mark_eV": -0.8}, "C 2p": {"electrons_per_atom": 3.4, "centre_eV": -4.4, "lower_mark_eV": -6.2, "upper_mark_eV": -1.8}, "P 3p": {"electrons_per_atom": 3.8, "centre_eV": -5.53, "lower_mark_eV": -7.2, "upper_mark_eV": -2.6}}, "states_at_the_fermi_level_per_eV_per_atom": 0.53, "mean_states_per_eV_per_atom_in_ranges_from_the_fermi_level": {"−1.5 to 0 eV": 0.57, "−0.3 to 0 eV": 0.56, "0 to 0.3 eV": 0.64, "0 to 1.5 eV": 0.64}, "shares_at_the_fermi_level_percent": {"Fe 3d": 70, "Zr 4d": 19, "C 2p": 4, "P 3p": 3, "the rest": 4}, "states_at_the_fermi_level_per_eV_per_atom_of_its_element": {"Zr 4d": 0.5, "Fe 3d": 0.92, "C 2p": 0.12, "P 3p": 0.07}}, "ground_state": {"method": "r²SCAN", "program": "our DFT code", "energy_above_hull_meV_per_atom": 53, "magnetic_order": "antiferromagnetic"}, "notes_on_the_results": {"notes": ["Part of Zr 4d lies far down, among the s bands, which pull its lower mark down to −9.5 eV, and can pull its centre too, which comes out at −3.63 eV, so neither is given as a value.", "Within 1.5 eV of the Fermi level the density of states, per eV and atom and averaged over about 0.1 eV, is highest (0.80) at +0.90 eV. Within 1.5 eV of the Fermi level it is lowest (0.31) at −0.40 eV."]}, "run_times": {"this_property": ["Our DFT code, r²SCAN single point with density of states (20 atoms, 264 k-points, 1,140-point k-mesh for the density of states, spin-polarised): 2.6 min on 16 vCPUs (AMD EPYC)."]}}